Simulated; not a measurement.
{"material": "amorphous SiO₂/largely crystalline HfO₂ with an oxide layer of 50% Hg and 50% Yb", "family": "dipole layers between amorphous silica and largely crystalline hafnia", "design": {"dopant": "Yb", "codopant": "Hg", "share": 50}, "added_cations_1e14_per_cm2": {"Hg": 3.63, "Yb": 3.63}, "method": "Learned potentials made this structure. NEP89 quenched the two films, and PET-MAD relaxed them, and then, with every mass set to 25 u, melted the middle of the stack at 5000 K, held it at 3200 K for 4.5 ps, cooled it to 1400 K in 9 ps and then to 100 K, and relaxed it. r²SCAN in VASP at 420 eV (PAW, Γ point, dipole correction) then relaxed it for up to 12 steps, towards 0.12 eV/Å. Atoms tagged 0 stayed where the potentials put them, and those tagged 2 moved as one body. A threshold shift is the vacuum step of a blank, which is the same stack with a layer of HfO₂, less this stack's. The learned potential is poor for open 4f shells, so it melted Lu in place of Yb, and only the DFT relaxation tells the two apart. There Yb is trivalent, with its 4f electrons held in the core, so their levels are left out of the gap. Our DFT code has no PAW file of Eu, Gd or Yb with 4f in the core, so VASP calculated these cells. The undoped ones are our DFT code's.", "check_against_measurements": "This method missed its check: for six elements, differences between mean shifts were 0.32 V off, where 0.25 was allowed and predicting no change gives 0.44. That supports a large change's direction, and not its size. The other quantities are unchecked. No measured shift was compared for Hg. No measured shift was compared for Yb.", "limits": "There is no silicon channel, gate metal or fixed charge, and the layer was put at the interface by hand. The potentials have no explicit long-range electrostatics. PET-MAD's energies favour large dipoles more than r²SCAN's do, so it probably exaggerates differences between layers. The slab's free faces can set its gap. The melt's height is fixed by an assumed volume for each oxide, which the added thickness mostly repeats.", "note": "This is one small glass. Its step scatters from glass to glass by 0.6 to 1.2 V, depending on the layer, so only the mean of many is a prediction. A state's shares are of its weight inside VASP's PAW spheres, and another division would give other shares.", "zero_of_the_shifts": "The blank only adds HfO₂ to HfO₂, which should shift nothing, yet its vacuum step lies 0.26 ± 0.05 V from that of the stack with no layer, for an unknown cause. So the zero of these shifts is unsure by about that much, and those from the blank were mostly more negative than the measured ones.", "r2SCAN": {"vacuum_step_hafnia_less_silica_eV": -1.849, "slab_gap_eV": 1.843, "highest_filled_state_shares": {"Si": 0.01, "O": 0.94, "Hf": 0.0, "Hg": 0.0, "Yb": 0.04}, "lowest_empty_state_shares": {"Si": 0.01, "O": 0.41, "Hf": 0.04, "Hg": 0.52, "Yb": 0.02}, "threshold_shift_V": 0.233, "largest_force_left_eV_per_angstrom": 0.426, "dopants": {"Hg": {"effective_coordination_number": 2.52, "oxygen_bond_angstrom": 2.13, "share_of_its_oxygens_on_Si": 0.55, "share_of_its_oxygens_on_Hf": 0.45}, "Yb": {"effective_coordination_number": 5.2, "oxygen_bond_angstrom": 2.207, "share_of_its_oxygens_on_Si": 0.53, "share_of_its_oxygens_on_Hf": 0.53}}, "Si_O_Si_bridges": 42, "oxygens_on_one_Si": 12, "O_O_bonds": 0}, "structure_from_the_learned_potentials": {"cell_angstrom": [10.5, 10.5, 29.0], "elements": "Si O Si O O O O O O Si O O O O Si Si O Si O Si O O O O Si O Si Si O O Si O O Si Si Si O O O Si O Si O O O Si Si Si Si O O O O O O O O O O O Si Si O O Si O O Si O O O O Hf O O O O O O O O O O O Hf Hf Hf O Hf O O O O O Hf Hf O O Hf O Hf O O O Hf O O O O Hf Hf O O Hf O O O O Hf Hf O O Hf Hf O O Hf O O Hf O O O Hf Hf O O O Hf O Hf O Hf O O Hg Yb O O O O Yb O O Hg Yb O Yb O Hg Hg O", "tags": "111010101100101011100001100001100000100110101101111001101110001000011100111121222112111212221112212122221211222122212111211211122111122112212222111111111111111111", "positions_angstrom": [[6.029, 8.337, 15.183], [10.302, 0.877, 10.271], [2.603, 8.538, 11.813], [9.895, 1.526, 6.262], [4.954, 5.155, 11.959], [2.95, 8.216, 5.54], [1.589, 7.946, 15.598], [3.954, 6.67, 8.965], [8.432, 1.624, 12.02], [1.265, 0.159, 13.75], [7.539, 0.433, 5.493], [5.524, 9.154, 5.465], [1.444, 7.38, 11.807], [8.316, 4.594, 7.905], [9.035, 0.353, 11.156], [4.426, 3.384, 8.788], [5.421, 6.838, 14.842], [7.24, 4.396, 9.101], [1.744, 2.496, 10.638], [0.412, 2.685, 6.805], [1.203, 8.597, 7.451], [1.874, 0.763, 8.429], [1.94, 2.366, 6.388], [7.412, 5.643, 10.154], [8.344, 5.744, 11.504], [10.326, 4.081, 6.24], [7.068, 9.426, 5.935], [8.041, 10.284, 8.535], [0.317, 2.795, 8.434], [5.559, 8.23, 10.199], [1.78, 2.829, 12.249], [9.375, 7.399, 7.485], [2.1, 6.208, 7.034], [9.219, 7.242, 5.868], [4.06, 9.236, 6.194], [2.875, 1.327, 7.239], [1.056, 1.592, 13.028], [3.12, 4.274, 8.459], [8.546, 5.795, 5.543], [7.554, 2.929, 11.699], [6.078, 2.785, 12.379], [1.636, 7.568, 6.261], [7.767, 6.957, 12.376], [5.764, 4.244, 8.434], [7.511, 3.122, 10.084], [4.701, 3.588, 11.857], [8.265, 1.59, 6.37], [4.267, 8.248, 9.275], [0.586, 6.806, 10.584], [4.52, 3.018, 10.34], [7.85, 10.348, 10.117], [0.289, 7.352, 5.335], [3.415, 0.221, 6.196], [9.888, 5.91, 11.143], [3.028, 8.825, 10.238], [9.588, 9.929, 8.199], [8.293, 4.284, 12.323], [3.393, 2.972, 12.648], [9.356, 9.659, 12.128], [7.849, 1.303, 7.949], [10.303, 8.498, 8.249], [2.657, 5.803, 8.509], [1.452, 5.916, 9.567], [7.112, 9.356, 7.567], [8.732, 4.411, 6.362], [4.313, 8.902, 7.746], [8.168, 8.371, 5.334], [0.945, 1.696, 9.476], [3.816, 8.006, 12.71], [10.458, 8.06, 9.773], [4.19, 2.051, 7.885], [7.878, 3.098, 5.869], [4.274, 9.72, 17.999], [1.006, 4.117, 12.775], [0.674, 8.274, 19.73], [4.546, 8.232, 19.343], [0.86, 4.147, 23.665], [4.4, 5.732, 20.034], [4.362, 4.148, 23.666], [0.861, 9.396, 23.666], [9.613, 1.738, 21.656], [2.491, 8.756, 17.949], [2.522, 5.982, 18.022], [7.862, 9.395, 23.665], [9.556, 1.636, 19.495], [8.841, 2.265, 16.557], [10.473, 6.942, 16.08], [4.363, 9.396, 23.666], [8.076, 9.648, 17.366], [6.112, 9.713, 21.846], [6.11, 1.74, 21.656], [9.613, 9.713, 21.845], [10.07, 3.14, 18.272], [7.858, 0.616, 15.908], [9.51, 7.225, 19.539], [2.611, 8.246, 23.236], [4.358, 6.956, 23.603], [4.704, 2.873, 19.194], [9.613, 2.996, 23.238], [9.742, 6.134, 17.888], [4.362, 5.581, 22.136], [7.864, 4.146, 23.666], [7.864, 6.954, 23.606], [4.363, 1.706, 23.613], [2.453, 7.394, 19.467], [2.612, 4.465, 21.847], [10.357, 2.474, 15.439], [2.297, 0.431, 15.036], [9.613, 4.46, 21.843], [6.112, 2.996, 23.239], [9.613, 8.245, 23.237], [7.945, 0.517, 20.097], [0.862, 6.954, 23.61], [4.364, 0.334, 22.14], [2.606, 6.992, 21.652], [6.204, 0.04, 18.081], [0.863, 1.705, 23.612], [7.748, 8.251, 18.955], [6.154, 6.92, 19.524], [2.776, 1.726, 19.479], [2.614, 1.743, 21.658], [2.883, 0.752, 17.738], [0.761, 4.729, 18.139], [2.612, 2.998, 23.24], [0.916, 0.943, 19.967], [4.335, 0.425, 19.961], [4.056, 4.569, 18.244], [6.113, 4.463, 21.848], [6.113, 6.989, 21.654], [6.229, 1.53, 19.441], [9.853, 8.64, 17.058], [0.763, 5.715, 19.986], [5.7, 5.876, 17.839], [7.863, 0.331, 22.138], [0.862, 5.583, 22.136], [7.662, 2.475, 18.456], [9.54, 6.59, 14.44], [7.862, 1.704, 23.608], [0.864, 0.333, 22.139], [8.119, 3.829, 15.451], [7.864, 5.58, 22.136], [9.615, 6.988, 21.654], [6.112, 8.246, 23.236], [2.613, 9.717, 21.849], [4.948, 9.111, 16.151], [3.482, 2.161, 15.478], [8.702, 8.545, 13.697], [0.711, 5.046, 16.097], [1.961, 9.812, 12.553], [9.634, 0.546, 17.795], [7.47, 8.273, 15.975], [1.114, 9.954, 16.665], [6.495, 8.994, 13.766], [4.176, 3.891, 16.386], [5.889, 1.038, 14.761], [5.612, 7.186, 12.021], [2.285, 3.493, 18.721], [10.102, 4.264, 14.302], [7.859, 5.904, 20.075], [6.79, 5.025, 16.337], [3.374, 7.189, 15.067], [0.053, 9.916, 14.553]]}, "structure_after_r2SCAN": {"cell_angstrom": [10.5, 10.5, 29.0], "elements": "Si O Si O O O O O O Si O O O O Si Si O Si O Si O O O O Si O Si Si O O Si O O Si Si Si O O O Si O Si O O O Si Si Si Si O O O O O O O O O O O Si Si O O Si O O Si O O O O Hf O O O O O O O O O O O Hf Hf Hf O Hf O O O O O Hf Hf O O Hf O Hf O O O Hf O O O O Hf Hf O O Hf O O O O Hf Hf O O Hf Hf O O Hf O O Hf O O O Hf Hf O O O Hf O Hf O Hf O O Hg Yb O O O O Yb O O Hg Yb O Yb O Hg Hg O", "tags": "111010101100101011100001100001100000100110101101111001101110001000011100111121222112111212221112212122221211222122212111211211122111122112212222111111111111111111", "positions_angstrom": [[6.324, 8.42, 14.953], [10.316, 0.925, 10.245], [2.695, 8.512, 11.759], [9.895, 1.526, 6.262], [5.086, 5.002, 12.0], [2.95, 8.216, 5.54], [1.891, 7.948, 15.417], [3.954, 6.67, 8.965], [8.493, 1.598, 12.02], [1.369, 0.12, 13.688], [7.539, 0.433, 5.493], [5.524, 9.154, 5.465], [1.476, 7.411, 11.795], [8.316, 4.594, 7.905], [9.098, 0.332, 11.106], [4.426, 3.384, 8.788], [5.77, 6.945, 14.477], [7.241, 4.39, 9.08], [1.899, 2.401, 10.561], [0.412, 2.685, 6.805], [1.203, 8.597, 7.451], [1.874, 0.763, 8.429], [1.94, 2.366, 6.388], [7.419, 5.628, 10.163], [8.407, 5.726, 11.476], [10.326, 4.081, 6.24], [7.068, 9.426, 5.935], [8.041, 10.284, 8.535], [0.317, 2.795, 8.434], [5.622, 8.209, 10.132], [1.9, 2.717, 12.154], [9.375, 7.399, 7.485], [2.1, 6.208, 7.034], [9.219, 7.242, 5.868], [4.06, 9.236, 6.194], [2.875, 1.327, 7.239], [1.102, 1.529, 12.93], [3.12, 4.274, 8.459], [8.546, 5.795, 5.543], [7.635, 2.914, 11.653], [6.178, 2.627, 12.42], [1.636, 7.568, 6.261], [7.849, 6.941, 12.354], [5.764, 4.244, 8.434], [7.512, 3.105, 10.064], [4.776, 3.456, 11.86], [8.265, 1.59, 6.37], [4.303, 8.244, 9.245], [0.622, 6.819, 10.578], [4.614, 2.964, 10.33], [7.865, 10.355, 10.127], [0.289, 7.352, 5.335], [3.415, 0.221, 6.196], [9.947, 5.889, 11.146], [3.073, 8.836, 10.195], [9.588, 9.929, 8.199], [8.346, 4.26, 12.269], [3.5, 2.794, 12.64], [9.484, 9.662, 12.067], [7.849, 1.303, 7.949], [10.303, 8.498, 8.249], [2.657, 5.803, 8.509], [1.474, 5.91, 9.581], [7.112, 9.356, 7.567], [8.732, 4.411, 6.362], [4.313, 8.902, 7.746], [8.168, 8.371, 5.334], [0.973, 1.696, 9.44], [3.933, 7.892, 12.562], [10.463, 8.057, 9.776], [4.19, 2.051, 7.885], [7.878, 3.098, 5.869], [4.69, 9.581, 17.816], [1.195, 4.081, 12.543], [1.149, 8.078, 19.445], [5.006, 8.042, 19.076], [1.35, 3.956, 23.298], [4.888, 5.512, 19.674], [4.851, 3.956, 23.298], [1.351, 9.205, 23.299], [10.103, 1.547, 21.289], [2.944, 8.594, 17.719], [3.019, 5.812, 17.659], [8.351, 9.204, 23.298], [10.039, 1.504, 19.188], [9.249, 2.23, 16.338], [10.826, 6.876, 15.883], [4.852, 9.205, 23.298], [8.456, 9.576, 17.182], [6.602, 9.522, 21.479], [6.6, 1.549, 21.289], [10.102, 9.522, 21.478], [10.518, 3.031, 18.011], [8.164, 0.616, 15.668], [9.939, 7.127, 19.171], [3.1, 8.054, 22.869], [4.848, 6.765, 23.236], [5.153, 2.72, 18.878], [10.102, 2.805, 22.871], [10.168, 5.928, 17.612], [4.852, 5.39, 21.768], [8.353, 3.955, 23.299], [8.354, 6.763, 23.239], [4.853, 1.515, 23.245], [2.906, 7.179, 19.165], [3.101, 4.274, 21.48], [10.777, 2.535, 15.27], [2.427, 0.424, 14.942], [10.102, 4.269, 21.476], [6.602, 2.804, 22.872], [10.102, 8.054, 22.87], [8.43, 0.345, 19.711], [1.351, 6.763, 23.243], [4.853, 0.143, 21.773], [3.096, 6.8, 21.285], [6.627, -0.102, 17.807], [1.352, 1.514, 23.244], [8.115, 8.119, 18.667], [6.612, 6.744, 19.191], [3.251, 1.62, 19.173], [3.103, 1.552, 21.29], [3.303, 0.584, 17.493], [1.241, 4.592, 17.794], [3.101, 2.806, 22.873], [1.383, 0.781, 19.586], [4.806, 0.286, 19.638], [4.525, 4.416, 17.909], [6.603, 4.272, 21.48], [6.602, 6.798, 21.287], [6.684, 1.401, 19.134], [10.203, 8.445, 17.073], [1.313, 5.53, 19.626], [6.094, 5.786, 17.454], [8.353, 0.14, 21.771], [1.351, 5.392, 21.769], [8.109, 2.367, 18.175], [9.785, 6.518, 14.308], [8.352, 1.513, 23.241], [1.353, 0.142, 21.772], [8.431, 3.633, 15.09], [8.354, 5.389, 21.769], [10.105, 6.797, 21.287], [6.601, 8.055, 22.868], [3.103, 9.526, 21.481], [5.239, 9.14, 15.9], [3.54, 2.118, 15.397], [8.971, 8.453, 13.595], [1.144, 5.046, 15.775], [2.145, 9.802, 12.531], [10.037, 0.456, 17.433], [7.798, 8.33, 15.707], [1.482, 9.812, 16.628], [6.775, 9.228, 13.592], [4.73, 3.665, 16.053], [6.877, 1.052, 13.993], [5.707, 7.057, 11.885], [2.756, 3.324, 18.301], [10.39, 4.27, 14.11], [8.333, 5.759, 19.709], [7.157, 4.926, 15.944], [3.702, 7.177, 14.922], [0.197, 9.819, 14.493]]}, "run_times": ["melt and quench of 2 cells with the learned potential PET-MAD, 64 runs (162 atoms): 2,066 to 5,110 s each on 4 vCPUs (AMD EPYC, Intel Xeon).", "r²SCAN relaxation in VASP, 114 runs (162 atoms): 1,235 to 19,064 s each on 16 vCPUs (AMD EPYC, Intel Xeon).", "HSE06 single point in VASP, 3 runs (162 atoms): 1,603 to 1,974 s each on 16 vCPUs (AMD EPYC)."]}